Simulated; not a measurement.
{"formula": "Zr2NbSn", "space_group": "P4/mmm", "property": "plasma frequency and Fermi velocity", "method": {"name": "r²SCAN", "program": "The DFT code and BoltzTraP2 26.3.1", "known_error": "In our tests on 28 metals, its plasma frequencies missed the measured ones by 13% in the median and were mostly too high, most of all in the magnets Fe and FeSn, at 1.7 and 2.6 times the measured."}, "notes": ["BoltzTraP2 interpolated the bands from 550 irreducible k-points. The sums over the Fermi surface are at 300 K, without spin–orbit coupling. The plasma frequency is Drude's, unscreened. All electrons are taken to have one mean free path λ, which isn't calculated. Correlations that make electrons heavier are left out."], "values": {"plasma_frequency_eV": 3.78, "rms_fermi_velocity_1e5_m_per_s": 4.18, "resistivity_times_mean_free_path_1e-16_ohm_m2": 15.1, "lowest_plasma_frequency_eV": 3.43, "highest_plasma_frequency_eV": 3.94, "resistivity_times_mean_free_path_along_best_axis_1e-16_ohm_m2": 14.3, "resistivity_times_mean_free_path_along_worst_axis_1e-16_ohm_m2": 17.1}, "structure": {"cell": {"a": 3.639, "c": 6.404}, "sites": [["Zr", "2g", 0, 0, 0.2414], ["Nb", "1c", 0.5, 0.5, 0], ["Sn", "1d", 0.5, 0.5, 0.5]], "relaxed_in": "r²SCAN", "starting_structure": "a calculated one from the Alexandria database"}, "ground_state": {"method": "r²SCAN", "program": "dft", "energy_above_hull_meV_per_atom": 90, "magnetic_order": "none"}, "notes_on_the_results": {"notes": ["The plasma frequency is 3.94 eV in the ab plane and 3.43 along c, with a root mean square of 3.78. On their own k-mesh, these sums have 0.66 states per eV and atom at the Fermi level.", "The resistivity times λ is 14.3 × 10⁻¹⁶ Ω m² in the ab plane and 17.1 along c, with a harmonic mean of 15.1."]}, "run_times": {"this_property": ["r²SCAN single point with band energies, 5 runs (4 atoms, 512 k-points): from 9 s to 14 s (both of those: bands at 320 k-points) on 4 vCPUs, summing to 58 s.", "BoltzTraP2, band interpolation and Boltzmann transport, 3 runs (4 atoms, 5 bands): from 3 s (90 irreducible k-points) to 5 s (550 irreducible k-points) on 4 vCPUs (Intel Xeon), summing to 11 s.", "Together these used 4.6 vCPU-minutes."]}}